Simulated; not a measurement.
{"formula": "Ag3AsS3", "space_group": "C2/c", "property": "effective masses", "method": {"name": "r²SCAN without spin–orbit coupling or phonons, as the bare bands' conductivity masses, averaged over each edge's carriers at 300 K", "program": "The DFT code and BoltzTraP2 26.3.1", "known_error": "In our tests against HSE06 with spin–orbit coupling, r²SCAN's mean masses were 8% off for the electrons of 12 semiconductors and 13% off for the holes of nine, which were mostly too light."}, "notes": ["A carrier's mass is the harmonic mean over directions.", "The distance to the next band is the least at one k-point, among the states within 0.1 eV of the edge.", "Coordinates of k are in the reciprocal axes of the conventional cell.", "The remaining notes are on the crystal's structure and ground state.", "r²SCAN puts Cu's and Ag's filled d levels too high, so such a compound's gap is typically 0.6 to 1.1 eV too narrow, and can close."], "values": {"electron_mass_mₑ": 1.5, "electron_masses_by_direction_mₑ": {"along b": 1.4, "at 10° from the normal to the bc plane": 1.4, "at 10° from c": 1.6}, "electron_density_of_states_mass_mₑ": 4.1, "effective_density_of_conduction_states_at_300_K_per_cm3": 2.1e+20, "conduction_bottom_at": "zone-boundary point k = (0.5, 0.5, −0.5)", "distance_to_the_next_conduction_band_eV": 0.01, "hole_mass_mₑ": 1.2, "hole_masses_by_direction_mₑ": {"along b": 0.77, "at 5° from a": 1.0, "at 5° from the normal to the ab plane": 5.4}, "hole_density_of_states_mass_mₑ": 2.5, "effective_density_of_valence_states_at_300_K_per_cm3": 9.7e+19, "valence_top_at": "Γ", "distance_to_the_next_valence_band_eV": 0.0}, "structure": {"cell": {"a": 12.019, "b": 6.366, "c": 16.974, "beta": 110.05}, "sites": [["Ag", "8f", 0.0639, 0.0848, 0.4386], ["Ag", "8f", 0.1377, 0.4587, 0.3651], ["Ag", "8f", 0.133, 0.0355, 0.7133], ["As", "8f", 0.1493, 0.4424, 0.0732], ["S", "8f", 0.0769, 0.3558, 0.1755], ["S", "8f", 0.1584, 0.1965, 0.5863], ["S", "8f", 0.1589, 0.1438, 0.8583]], "relaxed_in": "r²SCAN", "starting_structure": "a measured one from the Crystallography Open Database"}, "ground_state": {"method": "r²SCAN", "program": "dft", "energy_above_hull_meV_per_atom": 0, "magnetic_order": "none"}, "run_times": {"this_property": ["r²SCAN single point with band energies, 6 runs (28 atoms, 15 k-points): from 21 s (bands at 32 k-points) to 97 s (bands at 320 k-points) on 16 vCPUs (AMD EPYC), summing to 6.5 min.", "BoltzTraP2, band interpolation and Boltzmann transport (28 atoms, 12 bands, 568 irreducible k-points): 33 s on 4 vCPUs (AMD EPYC).", "Together these used 1.8 vCPU-hours."]}}